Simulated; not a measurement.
{"molecule": "SnH3(OH)", "what": "The cross section and rate for the ionisation of trihydrido(hydroxo)tin by electrons, with its polarisability, in the gas", "formula": "H4OSn", "ligands": {"OH": "hydroxo"}, "about": "Each species is calculated as one molecule in vacuum, in its lowest form found. Molecules are chosen to fill series, and some have never been made.", "series": ["The ions of MH3(OH), in the gas", "The ions of Sn(OH)X3, in the gas", "The ions of SnH3X, in the gas", "The ions of SnHₙ(OH), in the gas", "The ions of SnH₄₋ₙ(OH)ₙ, in the gas"], "method": {"structure": "The lowest form found of the neutral, a singlet, from starts that the learned potential OrbMol-v2 proposed. It was relaxed in ωB97X-D3(BJ), in PySCF.", "cross_section": "The binary-encounter-Bethe (BEB) model of Kim and Rudd (Phys. Rev. A 50, 3954), a formula with no fitted constant, on the binding and kinetic energies of Hartree–Fock orbitals from PySCF 2.15.1. Those are in def2-TZVP. The level with the largest share (82%) of the orbital that ωB97X-D3(BJ)'s ion lacks is moved to ωB97M-V's vertical ionisation energy, as is any that lies above that, and the others keep Hartree–Fock's energies, which are often too deep. The rates depend strongly on those levels, so they're rougher than the peak. It's the total over all the ions that a collision gives, but leaves out excitation followed by autoionisation. Orbitals of like energies are listed together. Atoms beyond Ne have that basis uncontracted, and SBKJC core potentials, after Huo and Kim (Chem. Phys. Lett. 319, 576). Ionisation from those cores is left out.", "on_G₀W₀'s_levels": "The same sum, on ωB97X-D3(BJ)'s orbitals in that basis, with their binding energies from PySCF's G₀W₀ (density-fitted, by analytic continuation), and with no level moved. Each estimates a band of the photoelectron spectrum, without spin–orbit coupling, though beyond about 20 eV a real band often breaks up into satellites. Levels that DFT puts deeper than 40 eV only keep DFT's energies, and are marked so. A level's make-up is Löwdin's, in the free atoms' orbitals.", "dipole_and_polarisability": "ωB97M-V without its VV10 term, in PySCF, with all electrons in x2c-TZVPPall and diffuse functions. The polarisability is the electronic part alone, from the dipole in small static fields."}, "checks_against_measurements": ["On 13 measured peak cross sections of main-group molecules (etchants, CO2 and halides of Si, Ga, Ge and Sn), BEB on Hartree–Fock's levels is off by a mean of 1.54 Å² (20.6%), and it misses the limits that were set beforehand (20% in values, 50% in their differences, and 85% of those with the right sign). Its mean signed error is -9.8%, and its largest is 3.71 Å². Its differences between related molecules are 38% off, and 10 of the 11 that are clearly not zero have the right sign. On those 13, BEB on G₀W₀'s levels is off by 22.7%, and misses the limits too. On 7 more (alcohols, oxides of nitrogen and C2H2), which are too few to judge, the two are off by 12.5% and 20.6%, or 16.1% and 19.5% with a rough value for SiMe4.", "The rates, and the cross sections away from the peak, aren't checked.", "On 240 measured photoelectron bands up to 20 eV, of 50 small closed-shell molecules with no metal (matched in order), G₀W₀ is off by a mean of 0.24 eV (1.6%) and at most 1.0 eV, which passes the limit of 3% that was set beforehand. On 58 measured first bands of closed shells, many with heavy atoms, G₀W₀ is off by a mean of 0.15 eV (1.3%) and at most 0.5 eV, which passes the limit of 3% that was set beforehand. Radicals' aren't checked.", "On 16 measured polarisabilities (of hydrides, halides, three metallocenes and OsO4), ωB97M-V is off by a mean of 0.31 Å³ (3.6%), which passes the limit of 6% that was set beforehand, as do its trends. It had no case like this one, so this counts as unchecked."], "vertical_ionisation_energy_eV": {"ωB97M-V": 10.76, "PBE0-D3(BJ)": 10.51, "r²SCAN-D4": 10.35, "B2GP-PLYP-D3(BJ)": 10.9, "CCSD(T)": 10.88}, "Hartree–Fock_orbitals_[binding_eV,kinetic_eV,electrons]": [[12.0, 29.6, 2, "moved to the ionisation energy"], [12.4, 20.0, 2], [13.4, 43.2, 2], [13.7, 41.1, 2], [16.6, 39.9, 2], [19.0, 23.2, 2], [34.9, 71.5, 2], [558.7, 794.5, 2]], "BEB_cross_section_Å²": {"12 eV": 0.144, "15 eV": 0.912, "20 eV": 2.46, "30 eV": 4.68, "50 eV": 6.31, "70 eV": 6.61, "100 eV": 6.38, "200 eV": 5.0, "500 eV": 2.9, "1000 eV": 1.75}, "its_peak": {"eV": 71, "Å²": 6.61}, "BEB_rate_coefficient_for_Maxwellian_electrons_m³_per_s": {"kT = 2 eV": {"value": 1.3e-16, "with_the_methods'_highest_and_lowest_ionisation_energies": [1.2e-16, 1.5e-16]}, "kT = 3 eV": {"value": 1.2e-15, "with_the_methods'_highest_and_lowest_ionisation_energies": [1.2e-15, 1.3e-15]}, "kT = 5 eV": {"value": 8.5e-15, "with_the_methods'_highest_and_lowest_ionisation_energies": [8.4e-15, 9.1e-15]}, "kT = 10 eV": {"value": 4.6e-14, "with_the_methods'_highest_and_lowest_ionisation_energies": [4.6e-14, 4.8e-14]}}, "on_G₀W₀'s_levels": {"G₀W₀_levels_[binding_eV,kinetic_eV,electrons,make-up]": [[11.1, 47.2, 2, "70% O 2p, 25% H 1s"], [11.8, 38.1, 2, "49% O 2p, 34% H 1s"], [12.6, 28.8, 2, "36% H 1s, 35% O 2p"], [12.7, 24.1, 2, "40% H 1s, 31% Sn 5p"], [15.5, 43.2, 2, "53% O 2p, 24% H 1s"], [17.9, 19.3, 2, "43% Sn 5s, 32% H 1s"], [30.1, 71.7, 2, "74% O 2s"], [522.2, 793.9, 2, "100% O 1s", "DFT's"]], "BEB_cross_section_Å²": {"12 eV": 0.0927, "15 eV": 0.989, "20 eV": 2.69, "30 eV": 5.0, "50 eV": 6.73, "70 eV": 7.04, "100 eV": 6.78, "200 eV": 5.3, "500 eV": 3.08, "1000 eV": 1.85}, "its_peak": {"eV": 70, "Å²": 7.04}, "BEB_rate_coefficient_for_Maxwellian_electrons_m³_per_s": {"kT = 2 eV": 1.3e-16, "kT = 3 eV": 1.3e-15, "kT = 5 eV": 9.2e-15, "kT = 10 eV": 4.9e-14}, "agreement": "Its first level, at 11.06 eV, is 3% above ωB97M-V's vertical ionisation energy. Its peak is 6% above that on Hartree–Fock's levels, and its rate at kT = 3 eV is 6% above theirs."}, "in_ωB97M-V": {"dipole_moment_D": 1.73, "mean_polarisability_Å³": 6.72}, "atoms_in_ωB97X-D3(BJ)_Å": "Sn 0.000 0.000 0.000; H -1.233 -0.992 -0.632; H 1.409 -0.908 0.307; H -0.507 0.896 1.344; O 0.430 1.383 -1.334; H 0.750 1.034 -2.169", "run_times": ["ωB97X-D3(BJ) relaxations of a neutral species, with its vibrations, and its single points in four functionals and with spin–orbit coupling, and its ions at that structure, its Hartree–Fock orbitals and its dipole in small fields, in PySCF (6 atoms): 144 s on 4 vCPUs (AMD EPYC).", "ωB97X-D3(BJ) single points of a neutral and its cation, with the neutral's Hartree–Fock orbitals and G0W0 levels, in PySCF (6 atoms): 22 s on 4 vCPUs (Intel Xeon)."]}